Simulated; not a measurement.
{"formula": "SrFe2IrO6(O2)", "space_group": "P-1", "property": "magnetic ground state among collinear orders", "method": {"name": "r²SCAN+U (U = 2.5 eV on Fe)", "program": "dft", "known_error": "On oxides and halides with a U in our tests, it told rightly whether a magnet has a net moment or is an antiferromagnet in 158 of 184, missed measured ordered moments by 0.3 μB on average, and gave an order to 10 of 11 that really have none. Its competing phases and elements may have used any of our builds. Put on one zero, their energies agreed within 0.13 meV per atom in nine of ten, but about one magnetic run in fifty ended in another state."}, "notes": ["The moments are spins alone, and a site's is that within a sphere whose radius is about 0.4 of its atom's shortest bond. That holds only a third to three quarters of a 4d or 5d ion's spin.", "A label such as O1 counts that element's sites, in the structure's order.", "The values with spin–orbit coupling rest on a further run, with no atom moved and the spins started along c. All the others leave it out.", "The ground state's two gaps alone don't show whether spin–orbit coupling has inverted the bands.", "The magnetic orders were compared without spin–orbit coupling, which is strong on Ir, and can change which is lowest."], "caution": "Some of these results are doubtful; see the notes after them.", "values": {"magnetic_order": "antiferromagnetic", "kind_of_order_is_decided_in_this_method": true, "net_moment_μB_per_formula_unit": 0.0, "site_moments_μB": {"Fe": [3.77, -3.77], "Ir": [0.94, -0.94], "O1": [0.08, -0.08], "O2": [0.07, -0.07], "O3": [0.09, -0.09], "O4": [0.05, -0.05]}, "with_spin_orbit": {"sizes_of_spin_moments_μB": {"Fe": 3.76, "Ir": 0.88}}, "without_it_on_the_same_k_points": {"sizes_of_spin_moments_μB": {"Fe": 3.77, "Ir": 0.94}}, "list_of_orders": [{"order": "the ground state's order (spins opposed in none of the Fe–Fe pairs at 2.83 Å, all at 4.36 Å and none at 4.54 Å)", "energy_meV_per_magnetic_atom": -16.9}, {"order": "parallel spins on Fe with Ir opposed", "energy_meV_per_magnetic_atom": 0}, {"order": "spins opposed in all of the Fe–Fe pairs at 2.83 Å, all at 4.36 Å and all at 4.54 Å", "energy_meV_per_magnetic_atom": 39}, {"order": "spins opposed in all of the Fe–Fe pairs at 2.83 Å, all at 4.36 Å and none at 4.54 Å", "energy_meV_per_magnetic_atom": 46}]}, "structure": {"cell": {"a": 4.549, "b": 4.581, "c": 7.093, "alpha": 90.93, "beta": 89.72, "gamma": 91.47}, "sites": [["Sr", "1a", 0, 0, 0], ["Fe", "2i", 0.4819, 0.5149, 0.3008], ["Ir", "1b", 0, 0, 0.5], ["O", "2i", 0.2168, 0.1837, 0.2993], ["O", "2i", 0.1991, 0.2056, 0.7031], ["O", "2i", 0.2846, 0.7001, 0.5069], ["O", "2i", 0.3792, 0.591, 0.0335]], "relaxed_in": "r²SCAN+U (U = 2.5 eV on Fe)", "starting_structure": "a calculated one from the Alexandria database"}, "ground_state": {"method": "r²SCAN+U", "program": "dft", "energy_above_hull_meV_per_atom": 142}, "notes_on_the_results": {"notes": ["By their coarse meshes of k-points, the list's energies can be several meV off.", "Spins are parallel out to 2.84 Å, and opposed in all of the Fe–Ir pairs at 3.44 Å and in all at 3.49 Å. The spins form alternating (001) layers, 1.4 to 4.3 Å apart. The pairs that O bridges at over 140° are Fe–O–Fe at 4.27 Å (144°), all opposed.", "This is the lowest state found from 17 collinear starts. The list's distances and energies, per Fe or Ir atom, are from rougher runs with fewer k-points, on the structure relaxed from parallel spins. With the two compared states relaxed and with the full k-points, this state lies 18.8 meV per Fe or Ir atom below the state whose large Fe spins are parallel. The list leaves out further states, from +47 up.", "The electrons with a U may settle in several states, and this is the lowest that a search found in this cell.", "The crystal comes out as a metal with its U, which suits insulators: a U favours moments, and an order of charges or orbitals that would open a gap can be missed."]}}